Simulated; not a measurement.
{"formula": "KTlTe", "space_group": "Pnma", "property": "orbital make-up of the electronic states", "method": {"name": "r²SCAN+rVV10, with Löwdin's projections of the states", "program": "our DFT code", "known_error": "In our tests on 61 crystals, our DFT code and VASP agreed within 0.05 eV on a centre and 1 point on a share nine times in ten, but another choice of orbitals often changes a share by 10 to 60% of itself, and typically moves a centre by 0.1 eV, or by 0.3 for an early metal's d and 0.7 for a metal's p."}, "notes": ["Our DFT code projects the states on free atoms' orbitals, made orthogonal by Löwdin's method, and our own script averages over energy, so counts and shares are approximate.", "A shell's centre is the mean energy of the middle 80% of its filled states, over all its element's atoms, and its marks are the means around their 10% and 90% points. Its count includes its share of the bonds, so a formally empty shell has one too.", "Energies are from the valence-band top, and states are counted down to −17 eV. A shell may have gaps between its marks, so its centre is a mean and needn't be a level. Weight in a distant band can pull a mark far out, and the centre too.", "The shares of the highest filled and the lowest empty state are means over any states that are degenerate with them. Those within 0.3 eV can differ, since a flatter band nearby can outweigh that state.", "The rest of the states lies in shells that aren't named, such as most elements' outer s, or in no orbital, as between the atoms. Most metals' empty p shells aren't projected on, so their neighbours' counts and shares take in part of that weight.", "These states are calculated without spin–orbit coupling, which would split Te 5p and Tl 6p.", "The remaining notes are on the crystal's structure and ground state.", "Without spin–orbit coupling, a narrow gap in r²SCAN+rVV10 of a compound of Sb, Te, Hg or Tl can be too wide as well as too narrow.", "With spin–orbit coupling a gap in r²SCAN+rVV10 is usually too narrow, so it needn't be nearer the real one than the gap without."], "structure": {"cell": {"a": 7.941, "b": 5.05, "c": 11.029}, "sites": [["K", "4c", 0.0323, 0.25, 0.1847], ["Tl", "4c", 0.1694, 0.25, 0.5731], ["Te", "4c", 0.2686, 0.25, 0.8907]], "relaxed_in": "r²SCAN+rVV10", "starting_structure": "a calculated one from the Open Quantum Materials Database"}, "values": {"filled_shells": {"K 3p": {"electrons_per_atom": 6.0, "centre_eV": -14.98, "lower_mark_eV": -15.1, "upper_mark_eV": -14.9}, "Tl 6s": {"electrons_per_atom": 1.9, "centre_eV": -5.52, "lower_mark_eV": -6.8, "upper_mark_eV": -1.0}, "Tl 6p": {"electrons_per_atom": 1.3, "centre_eV": null, "lower_mark_eV": null, "upper_mark_eV": -1.3}, "Te 5s": {"electrons_per_atom": 1.8, "centre_eV": -10.65, "lower_mark_eV": -11.7, "upper_mark_eV": -8.7}, "Te 5p": {"electrons_per_atom": 4.7, "centre_eV": -2.0, "lower_mark_eV": -4.2, "upper_mark_eV": -0.8}}, "shares_within_0.3_eV_of_the_valence_band_top_percent": {"Te 5p": 70, "Tl 6s": 21, "Tl 6p": 4, "Te 5s": 1, "the rest": 4}, "shares_within_0.3_eV_of_the_conduction_band_bottom_percent": {"Tl 6p": 60, "Te 5p": 8, "Te 5s": 8, "Tl 6s": 3, "the rest": 21}, "shares_of_the_highest_filled_state_percent": {"Te 5p": 73, "Tl 6s": 21, "Tl 6p": 2, "Te 5s": 1, "the rest": 3}, "shares_of_the_lowest_empty_state_percent": {"Tl 6p": 59, "Te 5s": 8, "Te 5p": 7, "Tl 6s": 3, "the rest": 23}}, "ground_state": {"method": "r²SCAN+rVV10", "program": "our DFT code", "energy_above_hull_meV_per_atom": 10, "magnetic_order": "none"}, "notes_on_the_results": {"notes": ["Part of Tl 6p lies far down, among the s bands, which pull its lower mark down to −10.7 eV, and can pull its centre too, which comes out at −3.28 eV, so neither is given as a value.", "The highest energy at which K 3p holds most of the states is −14.89 eV, and the next band begins 2.85 eV above that.", "The remaining notes are on the crystal's structure and ground state.", "The crystal lies 10 meV per atom above another structure of this formula, one built by analogy with a form of CsKTe, in space group Pnma too but with its atoms arranged differently."]}, "run_times": {"this_property": ["Our DFT code, r²SCAN+rVV10 single point with density of states (12 atoms, 60 k-points, 385-point k-mesh for the density of states): 38 s on 16 vCPUs (Intel Xeon)."]}}